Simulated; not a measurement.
{"formula": "In2GeF6", "space_group": "Fm-3m", "property": "band gap", "method": {"name": "HSE06, without phonons or spin–orbit coupling, but for the values that name the coupling", "program": "dft"}, "caution": "The crystal's structure or ground state is in some doubt; see the notes after the results.", "values": {"band_gap_eV": 4.5, "gap_type": "direct", "valence_top_at": "X", "conduction_bottom_at": "X", "least_direct_gap_eV": 4.5, "band_gap_with_spin_orbit_eV": 4.48}, "structure": {"cell": {"a": 8.518}, "sites": [["In", "8c", 0.25, 0.25, 0.25], ["Ge", "4a", 0, 0, 0], ["F", "24e", 0.2122, 0, 0]], "relaxed_in": "r²SCAN", "starting_structure": "a calculated one from the Alexandria database"}, "ground_state": {"method": "r²SCAN", "program": "dft", "energy_above_hull_meV_per_atom": 171, "band_gap_eV": 3.88, "magnetic_order": "none"}, "notes_on_the_results": {"notes": ["The gap with spin–orbit coupling is HSE06's, less the 0.02 eV that the coupling takes from the gap in r²SCAN on this structure.", "The remaining notes are on the crystal's structure and ground state.", "Another structure of this formula, one built by analogy with a form of Tl₂GeF₆, in space group P-3m1, lies 8 meV per atom below the crystal."], "on_the_method": {"known_error": "In our tests on ten ionic halides to which it gave 4 to 6 eV, HSE06 was 1.1 to 2.6 eV narrower than the measured band gap."}}, "run_times": {"this_property": ["HSE06 single point with band energies, 2 runs (9 atoms, 3×3×3 k-mesh): 5 s (bands at 1 k-point) and 6 s (bands at 3 k-points) on 16 vCPUs (AMD EPYC).", "r²SCAN+SOC single point with band energies (9 atoms, 4×4×4 k-mesh, with a search for the band edges over many further k-points): 6 s on 16 vCPUs (AMD EPYC).", "Together these used 4.5 vCPU-minutes.", "Of these, the runs added for a study of the band edges with spin–orbit coupling (methods run: r²SCAN+SOC) used 96 vCPU-seconds.", "A calculation may also rest on runs that weren't added for it."]}}